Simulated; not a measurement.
{"formula": "Y3BiO6", "space_group": "Cmc2_1", "property": "elastic stiffness", "method": {"name": "r²SCAN, from the stresses under small strains with the atoms relaxed, at 0 K", "program": "dft", "known_error": "In our tests of r²SCAN on semiconductors and insulators without moments, the bulk modulus was typically 6% from the measured one (167 crystals), and the shear modulus 4%, mostly too high (57)."}, "notes": ["The values leave out spin–orbit coupling.", "The remaining notes are on the crystal's structure and ground state.", "With spin–orbit coupling a gap in r²SCAN is usually too narrow, so it needn't be nearer the real one than the gap without."], "caution": "Some of these results are doubtful; see the notes after them.", "structure": {"cell": {"a": 8.876, "b": 11.233, "c": 5.795}, "sites": [["Y", "4a", 0, 0.0999, 0], ["Y", "8b", 0.1956, 0.3942, 0.0501], ["Bi", "4a", 0, 0.3213, 0.5672], ["O", "4a", 0, 0.2788, 0.165], ["O", "4a", 0, 0.4783, 0.8132], ["O", "8b", 0.1629, 0.0196, 0.2705], ["O", "8b", 0.1678, 0.2321, 0.7713]], "relaxed_in": "r²SCAN", "starting_structure": "a calculated one from the Alexandria database"}, "values": {"bulk_modulus_GPa": null, "shear_modulus_GPa": null, "young_modulus_GPa": null, "poisson_ratio": null, "elastically_stable": null, "elastic_constants_GPa": null, "density_g_per_cm3": 6.57}, "ground_state": {"method": "r²SCAN", "program": "dft", "energy_above_hull_meV_per_atom": 96, "magnetic_order": "none"}, "notes_on_the_results": {"notes": ["A strain of about 1% moves atoms by up to 0.45 Å, and that cell ends about 15 meV per atom below the relaxed crystal. So the crystal is unstable, or only a small barrier keeps it from a lower structure, and there are no reliable elastic constants. Atoms of the site Bi move furthest, one of them roughly along a, under the strain ε₃ = −1%, ε₆ = +1.5% (x along a and y in the plane of a and b).", "A linear fit to the stresses all the same gives, in GPa, C₁₁ = 232, C₁₂ = 75.1, C₁₃ = 57.4, C₂₂ = 227, C₂₃ = 70.9, C₃₃ = 249, C₄₄ = 49.6, C₅₅ = 24.3, C₆₆ = 109 (atoms relaxed under strains of about 1%, x along a and y in the plane of a and b). Hill's mean of those gives a bulk modulus of 124 GPa and a shear modulus of 61.5 GPa. These numbers may be far off, and don't count as results.", "That fit includes the lower structure's stress, so its numbers aren't this crystal's.", "The remaining notes are on the crystal's structure and ground state.", "Without spin–orbit coupling, a wide gap in r²SCAN of an oxide of Bi is typically within about 10% of the measured edge of absorption."]}, "run_times": {"this_property": ["r²SCAN relaxation in a fixed cell for the elastic constants, 6 runs (20 atoms, 72 k-points): from 22 s (6 steps) to 59 s (10 steps) on 16 vCPUs (AMD EPYC), summing to 3.4 min."]}}